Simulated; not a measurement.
{"formula": "Hf2Te3", "space_group": "C2/m", "property": "orbital make-up of the electronic states", "method": {"name": "r²SCAN+rVV10, with Löwdin's projections of the states", "program": "our DFT code", "known_error": "In our tests on 61 crystals, our DFT code and VASP agreed within 0.05 eV on a centre and 1 point on a share nine times in ten, but another choice of orbitals often changes a share by 10 to 60% of itself, and typically moves a centre by 0.1 eV, or by 0.3 for an early metal's d and 0.7 for a metal's p."}, "notes": ["Our DFT code projects the states on free atoms' orbitals, made orthogonal by Löwdin's method, and our own script averages over energy, so counts and shares are approximate.", "A shell's centre is the mean energy of the middle 80% of its filled states, over all its element's atoms, and its marks are the means around their 10% and 90% points. Its count includes its share of the bonds, so a formally empty shell has one too.", "Energies are from the Fermi level, and states are counted down to −17 eV. A shell may have gaps between its marks, so its centre is a mean and needn't be a level. Weight in a distant band can pull a mark far out, and the centre too.", "Densities of states are of both spins, and are converged to about 5%, except beside narrow peaks and in dips. Those at the Fermi level are averaged over about 0.1 eV, so beside a steep edge they take in its tail.", "The rest of the states lies in shells that aren't named, such as most elements' outer s, or in no orbital, as between the atoms. Most metals' empty p shells aren't projected on, so their neighbours' counts and shares take in part of that weight.", "These states are calculated without spin–orbit coupling, which would split Hf 5d and Te 5p."], "structure": {"cell": {"a": 14.911, "b": 4.023, "c": 10.813, "beta": 122.13}, "sites": [["Hf", "4i", 0.1489, 0, 0.3566], ["Hf", "4i", 0.2494, 0, 0.1474], ["Te", "4i", 0.1023, 0, 0.8319], ["Te", "4i", 0.37, 0, 0.4663], ["Te", "4i", 0.3836, 0, 0.8483]], "relaxed_in": "r²SCAN+rVV10", "starting_structure": "a calculated one from the Alexandria database"}, "values": {"filled_shells": {"Hf 5d": {"electrons_per_atom": 3.1, "centre_eV": -3.1, "lower_mark_eV": null, "upper_mark_eV": -0.4}, "Te 5s": {"electrons_per_atom": 1.7, "centre_eV": -12.2, "lower_mark_eV": -13.1, "upper_mark_eV": -9.7}, "Te 5p": {"electrons_per_atom": 4.4, "centre_eV": -3.89, "lower_mark_eV": -5.8, "upper_mark_eV": -2.1}}, "states_at_the_fermi_level_per_eV_per_atom": 0.39, "mean_states_per_eV_per_atom_in_ranges_from_the_fermi_level": {"−1.5 to 0 eV": 0.3, "−0.3 to 0 eV": 0.34, "0 to 0.3 eV": 0.66, "0 to 1.5 eV": 0.6}, "shares_at_the_fermi_level_percent": {"Hf 5d": 79, "Te 5p": 14, "Te 5s": 1, "the rest": 6}, "states_at_the_fermi_level_per_eV_per_atom_of_its_element": {"Hf 5d": 0.77, "Te 5s": 0.008, "Te 5p": 0.09}}, "ground_state": {"method": "r²SCAN+rVV10", "program": "our DFT code", "energy_above_hull_meV_per_atom": 48, "magnetic_order": "none"}, "notes_on_the_results": {"notes": ["Part of Hf 5d lies far down, among the s bands, which pull its lower mark down to −8.6 eV, so that isn't given as a value.", "Within 1.5 eV of the Fermi level the density of states, per eV and atom and averaged over about 0.1 eV, is highest (0.84) at the upper end of that range. Within 1.5 eV of the Fermi level it is lowest (0.084) at −1.15 eV.", "The remaining notes are on the crystal's structure and ground state.", "Another structure of this formula, one from the Materials Project in space group R-3, lies 37 meV per atom below the crystal."]}, "run_times": {"this_property": ["Our DFT code, r²SCAN+rVV10 single point with density of states (10 atoms, 10×10×10 k-mesh, 18×18×18 k-mesh for the density of states): 5.6 min on 16 vCPUs (Intel Xeon)."]}}